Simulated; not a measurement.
{"formula": "Sr2ZnSn3", "space_group": "P6_3/mmc", "property": "Bader charges", "method": {"name": "r²SCAN, with Bader's analysis of the density", "program": "our DFT code", "known_error": "In our tests on over 100 crystals, our DFT code's and VASP's mean charges of an element differed by 0.01 e in the median, and by about 0.3 e at most, in perchlorates, where our DFT code's match a calculation with all the electrons."}, "notes": ["Sites are numbered by element in the order of the structure's list, and are given only where an element's atoms differ by 0.05 e or more.", "A Bader charge is not an oxidation state: in a salt it's usually smaller, and in an alloy it also counts how the atoms share the space.", "Our own script averages the atoms' charges, and gives any maximum of the density on a bond between two like atoms of a non-metal or metalloid to those atoms.", "Electrons between the atoms, as in an electride, count as an atom's unless the density has a maximum there.", "The values leave out spin–orbit coupling."], "structure": {"cell": {"a": 4.614, "c": 19.818}, "sites": [["Sr", "4e", 0, 0, 0.1352], ["Zn", "2c", "1/3", "2/3", 0.25], ["Sn", "2d", "1/3", "2/3", 0.75], ["Sn", "4f", "1/3", "2/3", 0.0303]], "relaxed_in": "r²SCAN", "starting_structure": "a calculated one, made by putting other elements into a structure from the Materials Project or the Crystallography Open Database and relaxing it with the learned potential PET-OMat"}, "values": {"mean_charges_e": {"Sr": 1.39, "Zn": -0.23, "Sn": -0.85}, "charges_of_unlike_sites_e": {"Sn1": -1.19, "Sn2": -0.67}, "mean_basin_volumes_Å3": {"Sr": 21.4, "Zn": 22.7, "Sn": 39.1}}, "ground_state": {"method": "r²SCAN", "program": "our DFT code", "energy_above_hull_meV_per_atom": 0, "magnetic_order": "none"}, "run_times": {"this_property": ["Our DFT code, r²SCAN single point with Bader charges (12 atoms, 363 k-points): 30 s on 4 vCPUs (AMD EPYC)."]}}